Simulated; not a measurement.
{"material": "amorphous Ga₁₃In₈Se₇₉", "nominal_atomic_percent": {"Ga": 13.0, "In": 8.0, "Se": 79.0}, "how_its_cells_were_made": "A learned potential (a NEP) cooled 6 melts of about 100 atoms (starting temperature 1200 K) at 0.7 K/ps, under 0.3 GPa, and another, PET-MAD, annealed them. VASP, in r²SCAN+rVV10 without spin, then relaxed each glass's atoms and volume at 0 K. The melts were cooled under a load, which was chosen to bring six trial glasses near their measured densities. So fast a quench leaves more disorder than a real glass has, and the composition may really crystallise or unmix.", "cell": "Number 4 of 6. One cell's values scatter about the glass's.", "atoms_in_the_cell": {"Ga": 14, "In": 8, "Se": 81}, "structure": {"method": "A learned potential's quench, last relaxed in r²SCAN+rVV10 by our DFT code.", "cubic_cell_side_angstrom": 14.301, "positions_angstrom": {"Ga": [[9.11, 1.53, 6.59], [2.83, 13.9, 10.71], [13.08, 3.84, 11.64], [0.42, 11.56, 12.61], [4.27, 12.5, 7.82], [4.8, 8.43, 3.01], [0.79, 6.96, 11.13], [12.17, 13.43, 0.35], [10.96, 11.62, 11.63], [1.41, 4.88, 13.93], [2.7, 10.05, 10.25], [0.38, 1.22, 13.31], [9.26, 0.52, 2.56], [4.01, 4.87, 2.63]], "In": [[10.74, 13.02, 5.72], [13.15, 9.51, 9.42], [8.65, 11.57, 0.37], [1.22, 6.85, 3.66], [2.43, 3.41, 10.8], [8.51, 9.43, 11.47], [14.07, 10.9, 3.74], [12.44, 7.94, 5.47]], "Se": [[7.85, 2.24, 10.42], [13.15, 5.89, 6.99], [13.59, 2.33, 4.93], [2.18, 12.14, 9.04], [11.79, 10.03, 7.21], [9.89, 3.76, 6.92], [10.96, 3.33, 0.91], [13.32, 4.75, 13.81], [10.67, 13.88, 12.59], [1.16, 5.97, 6.47], [4.99, 5.75, 0.59], [1.61, 2.58, 4.92], [9.06, 4.1, 4.79], [4.38, 9.99, 7.37], [9.38, 3.27, 11.98], [7.03, 14.25, 3.26], [2.28, 10.09, 12.54], [7.21, 8.75, 3.12], [1.78, 13.57, 12.88], [3.65, 10.44, 3.59], [10.53, 1.04, 4.58], [6.76, 4.92, 5.28], [6.79, 1.1, 6.17], [10.42, 5.65, 0.27], [4.05, 13.56, 5.7], [6.71, 12.15, 2.33], [13.52, 0.94, 1.07], [6.44, 4.55, 7.51], [13.22, 11.84, 10.67], [2.39, 1.37, 9.26], [1.66, 4.67, 2.06], [0.68, 8.96, 5.23], [8.06, 6.55, 2.9], [12.22, 1.05, 8.42], [9.14, 6.12, 9.34], [6.19, 9.37, 5.98], [9.79, 7.32, 5.8], [6.05, 13.42, 9.13], [2.61, 6.39, 12.52], [2.33, 2.71, 13.35], [4.94, 9.35, 9.66], [7.87, 6.9, 11.08], [13.28, 1.5, 11.42], [3.55, 1.34, 2.28], [2.04, 3.82, 6.85], [1.95, 10.47, 1.89], [10.49, 12.81, 2.02], [0.28, 4.83, 10.01], [12.83, 6.28, 3.26], [5.89, 2.52, 11.61], [8.8, 2.47, 1.25], [1.77, 12.93, 5.67], [3.94, 6.62, 4.34], [9.46, 8.19, 7.89], [13.7, 0.72, 6.72], [12.71, 8.07, 1.71], [10.85, 4.11, 10.42], [13.01, 11.87, 6.27], [1.63, 8.19, 1.24], [5.05, 12.74, 0.52], [5.12, 13.29, 11.26], [8.36, 13.63, 13.13], [5.05, 0.7, 0.52], [5.63, 2.29, 7.84], [9.46, 11.17, 9.84], [8.16, 5.92, 0.59], [0.98, 13.22, 3.46], [4.22, 7.96, 0.67], [8.0, 10.69, 6.85], [10.09, 14.13, 8.09], [13.38, 11.34, 0.26], [1.22, 8.41, 9.15], [9.11, 11.19, 4.84], [10.33, 9.97, 13.34], [13.36, 8.02, 12.4], [11.74, 7.79, 10.69], [6.11, 10.17, 12.23], [4.88, 4.42, 10.63], [4.92, 2.84, 3.48], [11.77, 9.73, 3.13], [6.67, 9.64, 0.19]]}}, "density": {"method": "The volume that VASP's r²SCAN+rVV10 gave after the learned potential's quench.", "known_error": "It was about 4% under the measured density in 32 chalcogenide glasses and films.", "g_per_cm3": 4.71}, "thermal_conductivity": {"method": "Calculated by the harmonic theory of Allen and Feldman, in r²SCAN+rVV10 without spin, by our plane-wave PAW DFT code. That relaxed the cell's atoms again at its volume, to 0.003 eV/Å, and found its force constants by perturbation theory, at 420 eV and Γ. They were interpolated to 4×4×4 wavevectors. The long-ranged forces of the Born charges are left out in this cell, where the filled and empty levels at that k-point, which may be a defect's, lie within 0.5 eV, and the levels there are smeared by 0.05 eV. A mode's diffusivity sums its couplings to the others by the heat flux, and we gave that sum's delta function a Gaussian's standard deviation of 0.36 meV, which is four spacings of the lower half of the modes. The modes have Bose–Einstein statistics, and the structure is frozen at every temperature. Anharmonicity, the long free paths of sound waves, any electrons' heat and a film's interfaces are left out.", "known_error": "It usually reads low, and it failed its check on changes. For about 35 chalcogenide glasses and films at room temperature, it gave a median of about 0.75 of the measured value, and 0.6 to 1.15 for eight in ten. Most bulk selenides read about 0.7, as did Ge₂Sb₂Te₅, the best-measured film, while one laboratory's films and two Te-rich glasses mostly read high. It followed the changes among bulk Ge–Ga–Se glasses, but among like tellurides it did worse than assuming none. Other temperatures are unchecked, and many such glasses soften or crystallise below 600 K.", "at_300_k_w_per_m_k": 0.159, "along_x_y_and_z_at_300_k_w_per_m_k": [0.163, 0.167, 0.145], "by_temperature_w_per_m_k": {"100 K": 0.144, "150 K": 0.152, "200 K": 0.156, "250 K": 0.158, "300 K": 0.159, "400 K": 0.16, "500 K": 0.16, "600 K": 0.16}}, "run_times": ["r²SCAN+rVV10 relaxation, perturbation theory and Allen–Feldman sums in our DFT code (103 atoms): 4,086 s on 16 vCPUs (AMD EPYC)."]}